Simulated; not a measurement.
{"formula": "Y3Zn2In2", "space_group": "C2/m", "property": "plasma frequency and Fermi velocity", "method": {"name": "r²SCAN", "program": "The DFT code and BoltzTraP2 26.3.1", "known_error": "In our tests on 28 metals, its plasma frequencies missed the measured ones by 13% in the median and were mostly too high, most of all in the magnets Fe and FeSn, at 1.7 and 2.6 times the measured."}, "notes": ["BoltzTraP2 interpolated the bands from 853 irreducible k-points. The sums over the Fermi surface are at 300 K, without spin–orbit coupling. The plasma frequency is Drude's, unscreened. All electrons are taken to have one mean free path λ, which isn't calculated. Correlations that make electrons heavier are left out."], "values": {"plasma_frequency_eV": 3.08, "rms_fermi_velocity_1e5_m_per_s": 3.79, "resistivity_times_mean_free_path_1e-16_ohm_m2": 21.8, "lowest_plasma_frequency_eV": 2.28, "highest_plasma_frequency_eV": 3.49, "resistivity_times_mean_free_path_along_best_axis_1e-16_ohm_m2": 16.5, "resistivity_times_mean_free_path_along_worst_axis_1e-16_ohm_m2": 35.8}, "structure": {"cell": {"a": 11.042, "b": 4.434, "c": 7.447, "beta": 108.23}, "sites": [["Y", "2a", 0, 0, 0], ["Y", "4i", 0.1674, 0, 0.639], ["Zn", "4i", 0.3104, 0, 0.0458], ["In", "4i", 0.4557, 0, 0.6799]], "relaxed_in": "r²SCAN", "starting_structure": "a calculated one from the Alexandria database"}, "ground_state": {"method": "r²SCAN", "program": "dft", "energy_above_hull_meV_per_atom": 54, "magnetic_order": "none"}, "notes_on_the_results": {"notes": ["The plasma frequency is 3.49 eV at 12° from [10−1], 3.33 along b and 2.28 at 11° from [101], with a root mean square of 3.08. On their own k-mesh, these sums have 0.62 states per eV and atom at the Fermi level.", "The resistivity times λ is 16.5 × 10⁻¹⁶ Ω m² at 13° from [10−1], 20.4 along b and 35.8 at 10° from [101], with a harmonic mean of 21.8."]}, "run_times": {"this_property": ["r²SCAN single point with band energies, 5 runs (7 atoms, 288 k-points): from 7 s (bands at 134 k-points) to 18 s (bands at 320 k-points) on 16 vCPUs (AMD EPYC), summing to 62 s.", "BoltzTraP2, band interpolation and Boltzmann transport, 3 runs (7 atoms, 7 bands): from 4 s (134 irreducible k-points) to 7 s (853 irreducible k-points) on 4 vCPUs (AMD EPYC), summing to 16 s.", "Together these used 18 vCPU-minutes."]}}